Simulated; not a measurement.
{"formula": "Ag2HgSiTe3Se", "space_group": "Cm", "property": "second-order optical susceptibility", "method": {"name": "r²SCAN perturbation theory to third order, for the electrons at low frequency with the ions held, on the structure from r²SCAN+rVV10", "program": "The DFT code, with our own scripts for the figures over directions", "known_error": "The error of these figures isn't known, since our tests against measurement counted no such run."}, "notes": ["The response has local fields but no excitons, and keeps r²SCAN's own gap, which is about 0.5 eV on its k-mesh, though a mesh can miss the band edges.", "The values leave out spin–orbit coupling.", "The remaining notes are on the crystal's structure and ground state.", "r²SCAN+rVV10 puts Cu's and Ag's filled d levels too high, so such a compound's gap is typically 0.6 to 1.1 eV too narrow, and can close."], "caution": "Some of these results are doubtful; see the notes after them.", "values": {"powder_d_pm_per_V": null, "largest_d_with_pump_and_harmonic_polarised_alike_pm_per_V": null}, "structure": {"cell": {"a": 8.889, "b": 8.701, "c": 7.447, "beta": 125.55}, "sites": [["Ag", "4b", 0, 0.2259, 0], ["Hg", "2a", 0.4059, 0, 0.4877], ["Si", "2a", 0.9628, 0, 0.532], ["Te", "2a", 0.3158, 0, 0.7897], ["Te", "4b", 0.3719, 0.2748, 0.27], ["Se", "2a", 0.8376, 0, 0.7218]], "relaxed_in": "r²SCAN+rVV10", "starting_structure": "a calculated one from the Open Quantum Materials Database"}, "ground_state": {"method": "r²SCAN+rVV10", "program": "dft", "energy_above_hull_meV_per_atom": 45, "magnetic_order": "none"}, "notes_on_the_results": {"notes": ["This run failed a check, so its figures are only in these notes, as calculated, and aren't given as values. In r²SCAN+rVV10 the least direct gap is only 0.51 eV, under our limit of 0.7 eV, below which a response of third order depends strongly on the gap, and may not be converged.", "d = χ⁽²⁾/2 in pm/V, with x along a, y along b and z normal to both: d₃₂ = −216, d₁₃ = +111, d₁₁ = +105, d₃₁ = +87.5, d₁₂ = −20.9, d₃₃ = −13.7, and symmetry gives the rest.", "Kurtz and Perry's root mean square over orientations, as for a powder, is 170 pm/V. With the pump and its harmonic polarised alike, d reaches 255 pm/V, at θ = 53° from z and φ = 95° from x.", "The electrons' refractive index at low frequency is 2.975 for light polarised at θ = 60° from z and φ = 0° from x; 3.168 at θ = 30° from z and φ = 180° from x; 3.521 along b (x lies along a, and z is normal to a and b). Miller's ratio, the powder's d over the cube of the mean susceptibility of 9.43, is 0.203 pm/V. The run bounds its own numerical error at 0.61 pm/V in an entry of d.", "The remaining notes are on the crystal's structure and ground state.", "The crystal's relaxation moved far from the starting structure."]}, "run_times": {"this_property": ["r²SCAN DFPT Raman tensors and χ⁽²⁾ with their ground state (8 atoms, 48 k-points, 294-point k-mesh for the density and further k-points of its own for the field's response): 30 min on 16 vCPUs (Intel Xeon)."]}}